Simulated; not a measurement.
{"formula": "Ca2CuO3", "space_group": "Immm", "property": "relaxed structure and ground state", "method": {"name": "r²SCAN", "program": "VASP 6.6.1", "in_general": "The crystal is relaxed with density functional theory in VASP, a plane-wave PAW code, using r²SCAN, a meta-GGA functional, with spin. DFT starts from a learned potential's guess (PET-MAD or PET-OMat) where that lies near the starting structure, and from the starting structure too where the guess goes far. A few collinear magnetic orders are tried wherever a moment survives, and the relaxation keeps the starting symmetry unless such an order lowers it. All this is at 0 K, for perfectly ordered crystals, without zero-point energy, spin–orbit coupling, a Hubbard U or long-range dispersion forces. VASP gives the energies, forces and stresses, and our own optimiser moves the atoms and the cell, with the stress corrected for the finite cutoff."}, "structure": {"cell": {"a": 3.246, "b": 3.775, "c": 12.133}, "sites": [["Ca", "4i", 0, 0, 0.3504], ["Cu", "2a", 0, 0, 0], ["O", "2d", 0.5, 0, 0.5], ["O", "4i", 0, 0, 0.1604]], "relaxed_in": "r²SCAN", "starting_structure": "a measured one from the Crystallography Open Database", "before_relaxation": {"space_group": "Immm", "cell": {"a": 3.259, "b": 3.779, "c": 12.239}, "sites": [["Ca", "4i", 0, 0, 0.35], ["Cu", "2a", 0, 0, 0], ["O", "2d", 0.5, 0, 0.5], ["O", "4i", 0, 0, 0.16]]}}, "values": {"volume_Å3_per_atom": 12.39, "density_g_per_cm3": 4.28, "formation_energy_eV_per_atom": -2.427, "cohesive_energy_eV_per_atom": 5.18, "band_gap_eV": 1.14, "least_direct_gap_eV": 1.34, "magnetic_order": "antiferromagnetic", "net_spin_moment_μB_per_formula_unit": 0.0, "largest_atomic_spin_moment_μB": 0.48}, "measured": ["Measured at an unlisted temperature: a = 3.259 Å, b = 3.779 Å and c = 12.239 Å (Teske and Müller-Buschbaum, Zeitschrift für anorganische und allgemeine Chemie, 1971; COD 2002257). The relaxed volume is 1.4% smaller. In the measured cell, the relaxed fractional coordinates put every atom within 0.01 Å of its measured place."], "notes_on_the_results": {"notes": ["Relaxed Ca₂CuO₃: space group Immm, 6 atoms in the primitive cell, 12.39 Å³ per atom, 4.28 g/cm³", "Neighbours: Ca has 7 O (1 at 2.31, 2 at 2.43 and 4 at 2.49 Å). Cu has 4 O (2 at 1.89 and 2 at 1.95 Å) [CuO₄ square]. O1 has 2 Cu at 1.89 Å (180° apart) and 4 Ca at 2.43 Å. O2 has 1 Cu at 1.95 Å and 5 Ca (1 at 2.31 and 4 at 2.49 Å). The shortest Ca–Cu distance is 3.08 Å, Ca–Ca 3.25 Å and Cu–Cu 3.25 Å.", "Formation energy: −2.427 eV per atom, from fcc Ca (space group Fm-3m), fcc Cu (space group Fm-3m) and O₂ molecules.", "Magnetism: antiferromagnetic, with no net moment. Spins are opposed in all of the Cu–Cu pairs at 3.25 Å and in all at 3.77 Å. The spins form alternating (110) layers, 2.5 Å apart. The pairs that O bridges at over 140° are Cu–O–Cu at 3.77 Å (180°), all opposed. The moments within atomic spheres, whose radii are about 0.4 of each atom's shortest bond and so grow with it, are Cu ±0.48, O2 ±0.08 μB.", "This is the lowest state found from seven collinear starts. On the structure relaxed from parallel spins, rougher runs with fewer k-points give the states these energies in meV per Cu, by the share of Cu–Cu pairs that are opposed: this order (all at 3.25 Å, all at 3.78 Å, none at 6.49 Å and half at 6.54 Å), −78; half at 3.25 Å, all at 3.78 Å, all at 6.49 Å and half at 6.54 Å, −77; none at 3.25 Å, all at 3.78 Å, none at 6.49 Å and half at 6.54 Å, −77; parallel (0.1 μB on Cu), 0. With each relaxed and with the full k-points, this state lies 89 meV per Cu below parallel spins. The list leaves out further states, from +35 up. In the list, the state at 0 is a metal.", "Band gap (r²SCAN): 1.14 eV, indirect. The least direct gap is 1.34 eV. That is in the zone of the magnetic cell, which is twice as large as the crystal's primitive cell and folds its bands."]}, "run_times": {"this_calculation": ["VASP, r²SCAN single point, 10 runs (light settings): from 46 s (6 atoms, 64 k-points, spin-polarised) to 7.9 min (12 atoms, 120 k-points, spin-polarised) on 4 vCPUs, summing to 33 min.", "VASP, r²SCAN single point, 3 runs (spin-polarised): from 1.7 min (6 atoms, 576 k-points) to 5.8 min (24 atoms, 60 k-points, light settings) on 16 vCPUs, summing to 11 min.", "The learned potential PET-OMat, finite-difference Hessian to precondition DFT's relaxation, 3 runs: from 7 s (12 atoms) to 9 s (6 atoms) on 4 vCPUs (AMD EPYC), summing to 24 s.", "VASP, r²SCAN relaxation, 3 runs (spin-polarised, 2 steps): from 80 s (6 atoms, 243 k-points) to 2.5 min (12 atoms, 32 k-points) on 16 vCPUs, summing to 5.5 min.", "VASP, r²SCAN single point with band energies (12 atoms, 135 k-points, bands at 207 k-points, spin-polarised): 9.1 min on 16 vCPUs (AMD EPYC).", "Together these used 9.0 vCPU-hours."]}}